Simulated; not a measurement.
{"formula": "Li3FeIn2O6", "space_group": "C2/m", "property": "relaxed structure and formation energy", "method": {"name": "r²SCAN+U (U = 2.5 eV on Fe)", "program": "dft", "known_error": "On oxides and halides with a U in our tests, it missed measured formation enthalpies by 0.03 eV per atom and volumes by 1% on average. Its competing phases and elements may have used any of our builds. Put on one zero, their energies agreed within 0.13 meV per atom in nine of ten, but about one magnetic run in fifty ended in another state."}, "notes": ["A learned potential took the relaxation's first steps, and DFT finished it. No distortion of lower symmetry was looked for, except any that an order of spins or orbitals brings, so the crystal may be unstable against one.", "The hull is built from a list of measured and predicted phases of these elements, in the same method. Most of those were relaxed by a learned potential and then loosely by DFT, which in a few left the potential's cell as it was.", "The energies of the metals with a U, and of O₂, F₂ and Cl₂, each have a shift that is fitted to measured formation enthalpies.", "A label such as Li1 counts that element's sites, in the structure's order.", "The formation energy is relative to bcc Li, Fe's fitted energy, tetragonal In and O₂'s fitted energy.", "Our list of phases has no other structure of this formula, so none was compared.", "Its gap is called direct or indirect in the zone of the magnetic cell, which is twice as large as the crystal's primitive cell and folds its bands.", "In our tests on oxides, the gap in r²SCAN with a U missed measured ones by 0.5 eV on average, and was about as often too wide as too narrow.", "r²SCAN+U can choose the wrong magnetic order, or give one to a crystal that really has none."], "structure": {"cell": {"a": 5.367, "b": 9.381, "c": 5.222, "beta": 109.07}, "sites": [["Li", "2a", 0, 0, 0], ["Li", "4g", 0, 0.3521, 0], ["Fe", "2d", 0, 0.5, 0.5], ["In", "4h", 0, 0.1676, 0.5], ["O", "4i", 0.257, 0, 0.7354], ["O", "8j", 0.2324, 0.3427, 0.7346]], "relaxed_in": "r²SCAN+U (U = 2.5 eV on Fe)", "before_relaxation": {"source": "a calculated one, made by putting other elements into a structure from the Materials Project or the Crystallography Open Database and relaxing it with the learned potential PET-OMat", "space_group": "C2/m", "cell": {"a": 5.433, "b": 9.47, "c": 5.294, "beta": 109.65}, "sites": [["Li", "2a", 0, 0, 0], ["Li", "4g", 0, 0.3526, 0], ["Fe", "2d", 0, 0.5, 0.5], ["In", "4h", 0, 0.1677, 0.5], ["O", "4i", 0.2607, 0, 0.7363], ["O", "8j", 0.2334, 0.3436, 0.7349]]}}, "values": {"formation_energy_eV_per_atom": -1.961, "energy_above_hull_meV_per_atom": 38, "band_gap_eV": 2.66, "gap_is_direct": false, "least_direct_gap_eV": 2.68, "density_g_per_cm3": 5.38, "volume_Å3_per_atom": 10.35, "magnetic_order": "antiferromagnetic", "kind_of_order_is_decided_in_this_method": true, "net_moment_μB_per_formula_unit": 0.0, "dimensions_of_bonding": 3, "is_polar": false, "nearest_neighbours_Å": {"Fe–O": 2.06, "Li–O": 2.09, "In–O": 2.17}, "neighbours": {"Li1": "6 O (4 at 2.20 and 2 at 2.25 Å) [LiO₆ octahedron, angles 84 to 96°]", "Li2": "6 O (2 at 2.09, 2 at 2.15 and 2 at 2.45 Å) [LiO₆ octahedron, uneven bonds, angles 84 to 97°]", "Fe": "6 O at 2.06 Å [FeO₆ octahedron]", "In": "6 O (2 at 2.17, 2 at 2.18 and 2 at 2.19 Å) [InO₆ octahedron, angles 82 to 95°]", "O1": "1 Fe at 2.06 Å, 3 Li (2 at 2.09 and 1 at 2.25 Å) and 2 In at 2.19 Å", "O2": "1 Fe at 2.06 Å, 3 Li (1 at 2.15, 1 at 2.20 and 1 at 2.45 Å) and 2 In at 2.17 and 2.18 Å"}, "shortest_distances_of_other_pairs_Å": {"Li–Li": 2.77, "Li–Fe": 2.96, "Li–In": 3.05, "In–In": 3.1, "Fe–In": 3.11}, "lowest_mixture_of_other_formulas": [{"formula": "LiInO2", "space_group": "I4_1/amd", "share_of_atoms": 0.667, "formation_energy_eV_per_atom": -2.024, "structure_is_from": "the Materials Project"}, {"formula": "LiFeO2", "space_group": "I4_1/amd", "share_of_atoms": 0.333, "formation_energy_eV_per_atom": -1.949, "structure_is_from": "the Materials Project"}], "energy_above_that_mixture_meV_per_atom": 38}, "notes_on_the_results": {"notes": ["Through its 6 O, each Li shares edges with 6 Li, 2 Fe and 4 In, and corners with 2 Fe and 4 In. Through its 6 O, Fe shares edges with 6 Li and 6 In, and corners with 6 Li. Through its 6 O, In shares edges with 6 Li, 3 Fe and 3 In, and corners with 6 Li.", "Occupations of the d shells' natural orbitals, out of 1 for each spin, with U = 2.5 eV on Fe: Fe, majority 1.00 × 3, 0.99 × 2 and minority 0.28 × 2, 0.08, 0.07 × 2."]}, "run_times": {"relaxation_and_ground_state": ["r²SCAN+U single point, 7 runs: from 5 s (24 atoms, 32 k-points, spin-polarised, light settings) to 15 s (24 atoms, 30 k-points, spin-polarised, light settings) on 4 vCPUs, summing to 54 s.", "r²SCAN+U single point, 3 runs (spin-polarised): from 4 s (24 atoms, 32 k-points, light settings) to 9 s (12 atoms, 288 k-points) on 16 vCPUs, summing to 21 s.", "r²SCAN+U single point, 2 runs (24 atoms, spin-polarised): 3 s (32 k-points, light settings) and 3 s (144 k-points) on one H100 GPU.", "r²SCAN+U relaxation (12 atoms, 80 k-points, spin-polarised, 6 steps): 25 s on 4 vCPUs (Intel Xeon 6975P-C).", "r²SCAN+U single point with band energies (24 atoms, 144 k-points, bands at 144 k-points, spin-polarised): 38 s on 16 vCPUs (AMD EPYC).", "r²SCAN+U single point with band energies (24 atoms, 144 k-points, bands at 29 k-points, spin-polarised): 3 s on one H100 GPU.", "Together these used 21 vCPU-minutes and 10 s of an H100."]}}